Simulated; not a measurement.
{"formula": "CdGaSbTe", "space_group": "R3m", "property": "Seebeck coefficient against doping and temperature", "of": {"carriers": "holes"}, "method": {"name": "Boltzmann equation at a constant relaxation time, on r²SCAN's bands with spin–orbit coupling and without rVV10", "program": "The DFT code and BoltzTraP2 26.3.1", "known_error": "In our tests on six undoped semimetals at 300 K, it had the wrong sign in four, and missed the measured coefficients by 9 to 177 μV/K. In later tests with the DFT code on ScAs and WSi₂, whose bands overlap by over 1 eV, it had the right signs, and missed their small coefficients by up to 7 μV/K. In our tests on 18 doped crystals with gaps under 1 eV in r²SCAN, it missed 76 measured coefficients by 24 μV/K in the median, and nine in ten by under 100."}, "notes": ["BoltzTraP2 interpolated the bands from 138 k-points that symmetry leaves distinct, and misses further points near the edges by about 4 meV.", "The undoped values hang on the gap, and the coefficient above all on the assumption that electrons and holes have the same relaxation time. At 300 K they hold only for a perfect crystal, since a real one's defects can outnumber so few carriers.", "Each mass is that of one parabolic band with as many holes and the same conductivity or Seebeck coefficient. Those are of the holes alone, and count the undoped crystal's own among them.", "The values without an axis are for grains of all orientations side by side.", "While one sign of carrier conducts, the coefficient depends on how the relaxation time changes with energy, and not on its length. The second set of values has scattering in proportion to the density of states, which in doped crystals missed measurements by more, nearly always falling short, and sometimes had the wrong sign.", "Doping only moves the Fermi level in the static crystal's bands, which is crude at 10²¹ per cm³. Phonon drag and polarons are left out, and whether the crystal can be so doped or so heated isn't calculated.", "The remaining notes are on the crystal's structure and ground state.", "The ground state's two gaps alone don't show whether spin–orbit coupling has inverted the bands.", "Without spin–orbit coupling, a narrow gap in r²SCAN+rVV10 of a compound of Sb, Te, Hg or Tl can be too wide as well as too narrow.", "With spin–orbit coupling a gap in r²SCAN+rVV10 is usually too narrow, unless the bands are inverted, so it needn't be nearer the real one than the gap without."], "caution": "Some of these results are doubtful; see the notes after them.", "values": {"net_doping_per_cm3": [1e+18, 1e+19, 1e+20, 1e+21], "seebeck_coefficient_microvolt_per_K": {"300 K": [283, 162, 81, 25], "600 K": [-35, 249, 145, 51], "900 K": [-87, 130, 193, 76]}, "seebeck_coefficient_with_scattering_by_density_of_states_microvolt_per_K": {"300 K": [-61, 36, 34, 6], "600 K": [-132, -149, 39, 12], "900 K": [-82, -133, -37, 20]}, "seebeck_coefficient_by_axis_microvolt_per_K": {"a": {"300 K": [278, 153, 76, 24], "600 K": [-42, 239, 140, 49], "900 K": [-102, 111, 188, 74]}, "c": {"300 K": [329, 221, 97, 27], "600 K": [-3, 297, 163, 56], "900 K": [1, 214, 210, 84]}}, "conductivity_over_relaxation_time_1e18_per_ohm_m_s": {"300 K": [0.13, 0.9, 6.0, 43], "600 K": [0.37, 0.75, 5.8, 42], "900 K": [1.1, 1.0, 5.5, 41]}, "conductivity_over_relaxation_time_by_axis_1e18_per_ohm_m_s": {"a": {"300 K": [0.17, 1.2, 7.0, 49], "600 K": [0.46, 0.93, 6.7, 47], "900 K": [1.4, 1.3, 6.3, 46]}, "c": {"300 K": [0.038, 0.35, 3.9, 31], "600 K": [0.18, 0.4, 3.9, 31], "900 K": [0.5, 0.56, 3.7, 31]}}, "undoped_seebeck_coefficient_microvolt_per_K": {"300 K": -159, "600 K": -116, "900 K": -106}, "undoped_seebeck_coefficient_with_scattering_by_density_of_states_microvolt_per_K": {"300 K": -192, "600 K": -101, "900 K": -74}, "undoped_seebeck_coefficient_by_axis_microvolt_per_K": {"a": {"300 K": -152, "600 K": -121, "900 K": -120}, "c": {"300 K": -192, "600 K": -89, "900 K": -24}}, "undoped_conductivity_over_relaxation_time_1e18_per_ohm_m_s": {"300 K": 0.065, "600 K": 0.47, "900 K": 1.2}, "undoped_conductivity_over_relaxation_time_by_axis_1e18_per_ohm_m_s": {"a": {"300 K": 0.081, "600 K": 0.59, "900 K": 1.6}, "c": {"300 K": 0.034, "600 K": 0.23, "900 K": 0.52}}, "undoped_carriers_of_each_sign_per_cm3": {"300 K": 6.5e+16, "600 K": 7.8e+17, "900 K": 2.9e+18}, "fermi_level_below_the_valence_band_top_eV": {"300 K": [-0.02, 0.05, 0.17, 0.49], "600 K": [-0.12, -0.01, 0.15, 0.49], "900 K": [-0.18, -0.09, 0.11, 0.47]}, "conductivity_mass_in_electron_masses": {"300 K": [0.23, 0.31, 0.47, 0.66], "600 K": [0.38, 0.4, 0.49, 0.67], "900 K": [0.46, 0.47, 0.52, 0.69]}, "seebeck_mass_in_electron_masses": {"300 K": [0.24, 0.32, 0.61, 0.82], "600 K": [0.43, 0.47, 0.63, 0.85], "900 K": [0.57, 0.58, 0.67, 0.88]}, "highest_power_factor_over_relaxation_time_1e10_W_per_m_K2_s": {"300 K": 3.9, "600 K": 13, "900 K": 26}, "doping_at_that_power_factor_per_cm3": {"300 K": 1e+20, "600 K": 3e+20, "900 K": 4e+20}, "seebeck_coefficient_at_that_power_factor_microvolt_per_K": {"300 K": 81, "600 K": 98, "900 K": 112}, "with_a_coefficient_of_at_least_100_microvolt_per_K": {"highest_power_factor_over_relaxation_time_1e10_W_per_m_K2_s": {"300 K": 3.7, "600 K": 13}, "doping_at_that_power_factor_per_cm3": {"300 K": 6e+19, "600 K": 3e+20}, "seebeck_coefficient_at_that_power_factor_microvolt_per_K": {"300 K": 100, "600 K": 100}}, "gap_of_these_bands_eV": 0.1}, "structure": {"cell": {"a": 4.419, "c": 22.231}, "sites": [["Cd", "3a", 0, 0, 0], ["Ga", "3a", 0, 0, 0.4945], ["Sb", "3a", 0, 0, 0.1249], ["Te", "3a", 0, 0, 0.6143]], "relaxed_in": "r²SCAN+rVV10", "starting_structure": "a calculated one, made by putting other elements into a structure from the Materials Project or the Crystallography Open Database and relaxing it with the learned potential PET-OMat"}, "ground_state": {"method": "r²SCAN+rVV10", "program": "dft", "energy_above_hull_meV_per_atom": 42, "magnetic_order": "none"}, "notes_on_the_results": {"notes": ["The undoped crystal's own electrons and holes change the coefficient by 10 μV/K or more up to 10¹⁸ per cm³ at 300 K, up to 10¹⁹ at 600 K and up to 10¹⁹ at 900 K, and the second set's often at heavier doping and lower temperature too. Those values, of which some even have their sign reversed, hang on the gap, and on giving electrons and holes the same relaxation time. r²SCAN usually makes a gap too narrow. HSE06 gives these bands a gap of 0.41 eV.", "The bands have a gap of 0.10 eV, against a gap of 0.34 eV without spin–orbit coupling. A narrow gap or an overlap can change much with the method, and these results with it.", "Within 0.3 eV of their top, the valence bands have maxima at Γ (one valley) and at Γ (one valley, 0.12 eV lower).", "The highest power factor is sought among the dopings of 10¹⁷ to 10²¹ per cm³ that give the coefficient the carriers' own sign, and leave the Fermi level within 0.5 eV of the gap. At 300 and 600 K its coefficient is under 100 μV/K in size, so the carriers' own conduction of heat would leave a poor thermoelectric."]}, "run_times": {"this_property": ["r²SCAN single point, 2 runs (4 atoms): 5 s (75 k-points) and 7 s (338 k-points) on 4 vCPUs (Intel Xeon 6975P-C).", "r²SCAN single point with band energies, 3 runs (4 atoms, 196 k-points): from 4 s (bands at 3 k-points) to 12 s (bands at 98 k-points) on 4 vCPUs, summing to 23 s.", "r²SCAN+SOC single point with band energies, 2 runs (4 atoms, 196 k-points): 13 s (bands at 12 k-points) and 16 s (bands at 42 k-points) on 4 vCPUs (AMD EPYC).", "r²SCAN+SOC single point with band energies, 2 runs (4 atoms, 196 k-points): 11 s (bands at 47 k-points) and 13 s (bands at 65 k-points) on 16 vCPUs (AMD EPYC).", "BoltzTraP2, band interpolation and Boltzmann transport (4 atoms, 10 bands, 138 irreducible k-points): 23 s on 4 vCPUs (AMD EPYC).", "BoltzTraP2, band interpolation and search for valleys (4 atoms, 10 bands, 138 irreducible k-points): 20 s on 4 vCPUs (AMD EPYC).", "Together these used 14 vCPU-minutes."]}}